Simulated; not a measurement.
{"formula": "CuZn2WO6", "space_group": "P1", "property": "dielectric response", "method": {"name": "r²SCAN finite displacements for the vibrations and the Born charges, by forces and Berry phases, and HSE06 perturbation theory for the electronic permittivity, at 0 K, in its magnetic order", "program": "dft", "known_error": "In our tests of this method on magnetic insulators in which HSE06 gave a value, most of them with a U, the electronic permittivity was typically 5% from the measured one (12 crystals, whose mean errors reached 10%), and the static one typically 7% (15, many measured at room temperature, whose mean errors reached 21%)."}, "notes": ["Perturbation theory here doesn't take r²SCAN with spin, so the electronic permittivity is HSE06's, on the same structure.", "The indices and the reflectance, at normal incidence, hold well below the gap and above the vibrations, and the polarisability is by Clausius and Mossotti's relation. A single permittivity is a mean over directions, and the single index and the reflectance follow from the mean electronic permittivity. The principal indices are listed lowest first, and the birefringence is their spread.", "Tensors have x along a and y in the plane of a and b, and a Born tensor is that of the atom at its site's listed position, with a row for each direction of the field. An element's sites are numbered in the structure's order.", "The listed frequencies are harmonic, at Γ and transverse, with each degenerate set given once. Stability away from Γ wasn't calculated.", "The static permittivity is for a cell that keeps its shape, so it leaves out any part from a piezoelectric strain.", "The values leave out spin–orbit coupling.", "The remaining notes are on the crystal's structure and ground state.", "r²SCAN can choose the wrong magnetic order, or give one to a crystal that really has none."], "caution": "The crystal's structure or ground state is in some doubt; see the notes after the results.", "values": {"static_permittivity": 28.9, "electronic_permittivity": 4.73, "ionic_permittivity": 24.1, "refractive_index": 2.18, "principal_refractive_indices": [2.085, 2.202, 2.237], "birefringence": 0.152, "reflectance_below_the_gap": 0.137, "electronic_polarisability_Å3_per_formula_unit": 14.6, "static_permittivity_tensor": [[22.6, -9.7, -8.4], [-9.7, 41.7, 6.9], [-8.4, 6.9, 22.4]], "electronic_permittivity_tensor": [[4.82, -0.08, 0.28], [-0.08, 4.82, 0.1], [0.28, 0.1, 4.56]], "born_charges_e": [{"site": "Cu", "mean": 2.19, "tensor": [[2.33, 0.05, 0.64], [-0.2, 2.66, -0.06], [0.15, -0.02, 1.57]]}, {"site": "Zn1", "mean": 2.3, "tensor": [[2.42, 0.19, -0.26], [0.01, 2.05, 0.5], [0.15, 0.46, 2.44]]}, {"site": "Zn2", "mean": 2.47, "tensor": [[2.37, -0.3, -0.01], [0.22, 2.49, -0.14], [0.38, -0.36, 2.55]]}, {"site": "W", "mean": 7.7, "tensor": [[7.75, -0.55, -0.22], [-0.11, 8.15, 0.23], [0.15, 0.49, 7.19]]}, {"site": "O1", "mean": -2.4, "tensor": [[-2.99, -1.37, 0.79], [-1.63, -2.65, 0.46], [0.59, 0.26, -1.57]]}, {"site": "O2", "mean": -2.43, "tensor": [[-2.06, 1.16, 0.28], [1.22, -3.35, -0.67], [0.11, -0.71, -1.88]]}, {"site": "O3", "mean": -2.45, "tensor": [[-2.43, 0.3, -1.4], [0.23, -1.46, -0.01], [-1.36, -0.14, -3.45]]}, {"site": "O4", "mean": -2.57, "tensor": [[-2.35, 0.18, -1.02], [-0.12, -1.79, 0.29], [-0.83, 0.51, -3.56]]}, {"site": "O5", "mean": -2.59, "tensor": [[-2.56, 1.09, 0.62], [1.14, -3.39, -0.89], [0.43, -0.56, -1.82]]}, {"site": "O6", "mean": -2.22, "tensor": [[-2.48, -0.74, 0.58], [-0.74, -2.71, 0.29], [0.22, 0.08, -1.47]]}], "infrared_active_frequencies_cm-1": [68, 90, 123, 130, 158, 166, 189, 204, 232, 250, 259, 271, 288, 324, 349, 376, 400, 447, 458, 479, 510, 570, 598, 616, 654, 719, 843], "permittivity_that_each_adds": [3.58, 5.61, 2.15, 2.6, 0.64, 0.35, 0.28, 1.36, 0.39, 1.21, 0.52, 0.45, 0.17, 0.43, 0.45, 0.66, 0.42, 0.38, 0.23, 0.61, 0.59, 0.05, 0.21, 0.26, 0.22, 0.28, 0.04], "other_optical_frequencies_cm-1": [], "highest_polar_longitudinal_frequency_cm-1": 867}, "structure": {"cell": {"a": 4.906, "b": 5.33, "c": 5.353, "alpha": 64.22, "beta": 63.94, "gamma": 89.94}, "sites": [["Cu", "1a", 0, 0, 0], ["Zn", "1a", 0.1927, 0.6836, 0.5421], ["Zn", "1a", 0.7523, 0.1419, 0.5541], ["W", "1a", 0.488, 0.4961, 0.0067], ["O", "1a", 0.145, 0.2356, 0.1328], ["O", "1a", 0.2398, 0.7394, 0.1435], ["O", "1a", 0.4968, 0.3368, 0.3832], ["O", "1a", 0.5476, 0.7462, 0.5903], ["O", "1a", 0.799, 0.3053, 0.8245], ["O", "1a", 0.8809, 0.8141, 0.8162]], "relaxed_in": "r²SCAN", "starting_structure": "a calculated one from the Materials Project"}, "ground_state": {"method": "r²SCAN", "program": "dft", "energy_above_hull_meV_per_atom": 84, "magnetic_order": "antiferromagnetic"}, "notes_on_the_results": {"notes": ["Of the 24.1 that the ions add to the mean permittivity, 5.61 comes from the vibration at 90 cm⁻¹ (kinetic energy 56% Zn and 34% O), 3.58 from that at 68 cm⁻¹ (78% Zn and 14% W) and 2.60 from that at 130 cm⁻¹ (43% O, 25% Cu and 25% Zn). The polar vibrations' mean frequency, weighted by what each adds and taken over inverse squares, is 112 cm⁻¹.", "The lowest optical vibration's kinetic energy is 78% Zn and 14% W, and the highest one's 99% O.", "For comparison, the crystal was relaxed again and calculated wholly in PBEsol, with a U of 7 eV on Cu and 6.2 eV on W. Its volume there is 0.1% smaller. Its gap on the k-mesh is then 1.66 eV. That gives a mean electronic permittivity of 5.93 and a static one of 33.5, with the lowest vibration at 60 cm⁻¹. That relaxation, and any run in PBEsol with phonons or Berry phases, count in this record's times, but not in its values.", "The remaining notes are on the crystal's structure and ground state.", "Without a U, the gap in r²SCAN of a compound with moments on an open d shell can be several times too narrow."]}, "run_times": {"this_property": ["r²SCAN finite-difference Γ-point phonons with their ground state (20 atoms, 75 k-points, spin-polarised): 21 min on 16 vCPUs (Intel Xeon).", "r²SCAN single point with Berry-phase polarisation, 61 runs (20 atoms, 144 k-points, spin-polarised): 20 to 84 s each on 16 vCPUs, summing to 50 min.", "HSE06 single point (20 atoms, 24 k-points, spin-polarised): 64 s on 16 vCPUs (Intel Xeon).", "HSE06 DFPT permittivity and Born charges with their ground state (20 atoms, 24 k-points, further k-points of its own for the field's response, spin-polarised): 11 min on 32 vCPUs (Intel Xeon).", "PBEsol+U single point, 4 runs (20 atoms, spin-polarised): from 22 s (24 k-points, light settings) to 58 s (48 k-points) on 4 vCPUs (Intel Xeon), summing to 2.7 min.", "PBEsol+U single point (20 atoms, 196 k-points, spin-polarised): 39 s on 16 vCPUs (Intel Xeon).", "PBEsol+U search for the lowest filling of the orbitals, 2 runs (20 atoms, spin-polarised, light settings): 24 s (18 k-points) and 56 s (12 k-points) on 4 vCPUs (Intel Xeon).", "PBEsol+U relaxation (20 atoms, 48 k-points, spin-polarised, 7 steps): 30 s on 16 vCPUs (Intel Xeon).", "PBEsol+U single point with band energies, 3 runs (20 atoms, 196 k-points, spin-polarised): from 19 s (bands at 15 k-points) to 71 s (bands at 178 k-points) on 16 vCPUs, summing to 2.4 min.", "PBEsol+U DFPT Γ-point phonons, permittivity and Born charges with their ground state (20 atoms, 75 k-points, further k-points of its own for the field's response, spin-polarised): 5.7 min on 16 vCPUs (Intel Xeon).", "Together these used 28 vCPU-hours."]}}